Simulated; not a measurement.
{"formula": "Sc2ZrNiCu2In3", "space_group": "Amm2", "property": "Bader charges", "method": {"name": "r²SCAN, with Bader's analysis of the density", "program": "our DFT code", "known_error": "In our tests on over 100 crystals, our DFT code's and VASP's mean charges of an element differed by 0.01 e in the median, and by about 0.3 e at most, in perchlorates, where our DFT code's match a calculation with all the electrons."}, "notes": ["A Bader charge is not an oxidation state: in a salt it's usually smaller, and in an alloy it also counts how the atoms share the space.", "Our own script averages the atoms' charges, and gives any maximum of the density on a bond between two like atoms of a non-metal or metalloid to those atoms.", "Electrons between the atoms, as in an electride, count as an atom's unless the density has a maximum there."], "structure": {"cell": {"a": 3.558, "b": 12.641, "c": 7.259}, "sites": [["Sc", "4d", 0, 0.1993, 0], ["Zr", "2a", 0, 0, 0.4024], ["Ni", "2a", 0, 0, 0.7961], ["Cu", "4e", 0.5, 0.1658, 0.3013], ["In", "2b", 0.5, 0, 0.0622], ["In", "4e", 0.5, 0.1328, 0.6698]], "relaxed_in": "r²SCAN", "starting_structure": "a calculated one from the Open Quantum Materials Database"}, "values": {"mean_charges_e": {"Sc": 1.53, "Zr": 1.44, "Ni": -0.91, "Cu": -1.21, "In": -0.39}, "mean_basin_volumes_Å3": {"Sc": 11.9, "Zr": 15.8, "Ni": 16.3, "Cu": 20.4, "In": 22.2}}, "ground_state": {"method": "r²SCAN", "program": "our DFT code", "energy_above_hull_meV_per_atom": 17, "magnetic_order": "none"}, "run_times": {"this_property": ["Our DFT code, r²SCAN single point with Bader charges (9 atoms, 540 k-points): 52 s on 4 vCPUs (AMD EPYC)."]}}